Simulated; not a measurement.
{"formula": "Sr3La2YTe6", "space_group": "C2/m", "property": "orbital make-up of the electronic states", "method": {"name": "r²SCAN+rVV10, with Löwdin's projections of the states", "program": "our DFT code", "known_error": "In our tests on 61 crystals, our DFT code and VASP agreed within 0.05 eV on a centre and 1 point on a share nine times in ten, but another choice of orbitals often changes a share by 10 to 60% of itself, and typically moves a centre by 0.1 eV, or by 0.3 for an early metal's d and 0.7 for a metal's p."}, "notes": ["Our DFT code projects the states on free atoms' orbitals, made orthogonal by Löwdin's method, and our own script averages over energy, so counts and shares are approximate.", "A shell's centre is the mean energy of the middle 80% of its filled states, over all its element's atoms, and its marks are the means around their 10% and 90% points. Its count includes its share of the bonds, so a formally empty shell has one too.", "Energies are from the Fermi level, and states are counted down to −12 eV, or −17 for La 5d, Y 4d, Te 5s and Te 5p. A shell may have gaps between its marks, so its centre is a mean and needn't be a level. Weight in a distant band can pull a mark far out, and the centre too.", "Densities of states are of both spins, and are converged to about 5%, except beside narrow peaks and in dips. Those at the Fermi level are averaged over about 0.1 eV, so beside a steep edge they take in its tail.", "The rest of the states lies in shells that aren't named, such as most elements' outer s, or in no orbital, as between the atoms. Most metals' empty p shells aren't projected on, so their neighbours' counts and shares take in part of that weight.", "The empty d shell of Sr is projected on for the shares, and not for the counts.", "The d shells of Sr, La and Y are wide enough to take in part of the neighbours' states, so their weight in the filled states and at the Fermi level can be too high.", "The f shell of La is empty in the free atom, so its count is mixed in from other states, and its weight in the filled states and at the Fermi level depends much on the projection.", "These states are calculated without spin–orbit coupling, which would split Te 5p."], "structure": {"cell": {"a": 20.083, "b": 4.556, "c": 9.244, "beta": 104.49}, "sites": [["Sr", "2a", 0, 0, 0], ["Sr", "4i", 0.3311, 0, 0.665], ["La", "4i", 0.3327, 0, 0.1641], ["Y", "2c", 0, 0, 0.5], ["Te", "4i", 0.1607, 0, 0.5826], ["Te", "4i", 0.1664, 0, 0.0836], ["Te", "4i", 0.5002, 0, 0.2647]], "relaxed_in": "r²SCAN+rVV10", "starting_structure": "a calculated one from the Alexandria database"}, "values": {"filled_shells": {"La 5d": {"electrons_per_atom": 2.3, "centre_eV": null, "lower_mark_eV": null, "upper_mark_eV": -0.2}, "La 4f": {"electrons_per_atom": 0.2, "centre_eV": -2.5, "lower_mark_eV": -4.1, "upper_mark_eV": -0.1}, "Y 4d": {"electrons_per_atom": 2.0, "centre_eV": null, "lower_mark_eV": null, "upper_mark_eV": -0.2}, "Te 5s": {"electrons_per_atom": 1.7, "centre_eV": -12.28, "lower_mark_eV": -12.5, "upper_mark_eV": -12.1}, "Te 5p": {"electrons_per_atom": 4.9, "centre_eV": -3.93, "lower_mark_eV": -4.9, "upper_mark_eV": -3.1}}, "states_at_the_fermi_level_per_eV_per_atom": 0.45, "mean_states_per_eV_per_atom_in_ranges_from_the_fermi_level": {"−1.5 to 0 eV": 0.17, "−0.3 to 0 eV": 0.42, "0 to 0.3 eV": 0.47, "0 to 1.5 eV": 1.79}, "shares_at_the_fermi_level_percent": {"La 5d": 44, "Sr 4d": 18, "Y 4d": 18, "Te 5p": 7, "La 4f": 6, "the rest": 6}, "states_at_the_fermi_level_per_eV_per_atom_of_its_element": {"Sr 4d": 0.33, "La 5d": 1.2, "La 4f": 0.16, "Y 4d": 0.98, "Te 5s": 0.003, "Te 5p": 0.063}}, "ground_state": {"method": "r²SCAN+rVV10", "program": "our DFT code", "energy_above_hull_meV_per_atom": 44, "magnetic_order": "none"}, "notes_on_the_results": {"notes": ["Part of La 5d lies far down, among the s bands, which pull its lower mark down to −8.7 eV, and can pull its centre too, which comes out at −3.06 eV, so neither is given as a value.", "Part of Y 4d lies far down, among the s bands, which pull its lower mark down to −9.0 eV, and can pull its centre too, which comes out at −3.39 eV, so neither is given as a value.", "Within 1.5 eV of the Fermi level the density of states, per eV and atom and averaged over about 0.1 eV, is highest (5.59) at +1.25 eV. It stays above half of that from +1.07 to +1.43 eV. Unaveraged, it is under 0.002, as in a gap or a very light band, from about −2.47 to −1.07 eV."]}, "run_times": {"this_property": ["Our DFT code, r²SCAN+rVV10 single point with density of states, 2 runs (12 atoms, 256 k-points, 1,800-point k-mesh for the density of states): 83 to 97 s each on 16 vCPUs (AMD EPYC).", "Of these, the runs added for the analysis of the shells (methods run: r²SCAN+rVV10) used 22 vCPU-minutes.", "Of these, the runs added for the analysis of the Fermi level (methods run: r²SCAN+rVV10) used 26 vCPU-minutes.", "A calculation may also rest on runs that weren't added for it."]}}